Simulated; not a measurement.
{"formula": "La3PtSi3", "space_group": "Imm2", "property": "orbital make-up of the electronic states", "method": {"name": "r²SCAN, with Löwdin's projections of the states", "program": "our DFT code", "known_error": "In our tests on 61 crystals, our DFT code and VASP agreed within 0.05 eV on a centre and 1 point on a share nine times in ten, but another choice of orbitals often changes a share by 10 to 60% of itself, and typically moves a centre by 0.1 eV, or by 0.3 for an early metal's d and 0.7 for a metal's p."}, "notes": ["Our DFT code projects the states on free atoms' orbitals, made orthogonal by Löwdin's method, and our own script averages over energy, so counts and shares are approximate.", "A shell's centre is the mean energy of the middle 80% of its filled states, over all its element's atoms, and its marks are the means around their 10% and 90% points. Its count includes its share of the bonds, so a formally empty shell has one too.", "Energies are from the Fermi level, and states are counted down to −12 eV, or −17 for La 5d and Si 3p. A shell may have gaps between its marks, so its centre is a mean and needn't be a level. Weight in a distant band can pull a mark far out, and the centre too.", "Densities of states are of both spins, and are converged to about 5%, except beside narrow peaks and in dips. Those at the Fermi level are averaged over about 0.1 eV, so beside a steep edge they take in its tail.", "The rest of the states lies in shells that aren't named, such as most elements' outer s, or in no orbital, as between the atoms. Most metals' empty p shells aren't projected on, so their neighbours' counts and shares take in part of that weight.", "The d shell of La is wide enough to take in part of the neighbours' states, so its weight in the filled states and at the Fermi level can be too high.", "The f shell of La is empty in the free atom, so its count is mixed in from other states, and its weight in the filled states and at the Fermi level depends much on the projection.", "These states are calculated without spin–orbit coupling, which would split Pt 5d."], "caution": "The crystal's structure or ground state is in some doubt; see the notes after the results.", "values": {"filled_shells": {"La 5d": {"electrons_per_atom": 2.1, "centre_eV": -2.14, "lower_mark_eV": -6.6, "upper_mark_eV": -0.3}, "La 4f": {"electrons_per_atom": 0.2, "centre_eV": -1.67, "lower_mark_eV": -4.9, "upper_mark_eV": -0.2}, "Pt 5d": {"electrons_per_atom": 8.9, "centre_eV": -3.8, "lower_mark_eV": -5.2, "upper_mark_eV": -2.0}, "Si 3p": {"electrons_per_atom": 2.9, "centre_eV": -2.62, "lower_mark_eV": -5.9, "upper_mark_eV": -0.6}}, "states_at_the_fermi_level_per_eV_per_atom": 0.58, "mean_states_per_eV_per_atom_in_ranges_from_the_fermi_level": {"−1.5 to 0 eV": 0.68, "−0.3 to 0 eV": 0.52, "0 to 0.3 eV": 0.72, "0 to 1.5 eV": 0.64}, "shares_at_the_fermi_level_percent": {"La 5d": 60, "Si 3p": 18, "La 4f": 6, "Pt 5d": 4, "the rest": 13}, "states_at_the_fermi_level_per_eV_per_atom_of_its_element": {"La 5d": 0.81, "La 4f": 0.075, "Pt 5d": 0.15, "Si 3p": 0.24}}, "structure": {"cell": {"a": 4.153, "b": 4.423, "c": 18.684}, "sites": [["La", "2a", 0, 0, 0], ["La", "2a", 0, 0, 0.3671], ["La", "2b", 0, 0.5, 0.6833], ["Pt", "2b", 0, 0.5, 0.2487], ["Si", "2a", 0, 0, 0.5459], ["Si", "2a", 0, 0, 0.8207], ["Si", "2b", 0, 0.5, 0.1213]], "relaxed_in": "r²SCAN", "starting_structure": "a calculated one from the Alexandria database"}, "ground_state": {"method": "r²SCAN", "program": "our DFT code", "energy_above_hull_meV_per_atom": 37, "magnetic_order": "ferromagnetic", "kind_of_order_is_decided_in_this_method": false}, "notes_on_the_results": {"notes": ["Within 1.5 eV of the Fermi level the density of states, per eV and atom and averaged over about 0.1 eV, is highest (0.91) at −1.25 eV. It stays above half of that from −1.88 to +0.93 eV, which reaches beyond those 1.5 eV. Within 1.5 eV of the Fermi level it is lowest (0.38) at +1.05 eV.", "The remaining notes are on the crystal's structure and ground state.", "The magnetic order is undecided, since a rougher run with opposed spins, which are slight within the atomic spheres, ended near or below parallel spins and wasn't followed up. DFT often gives a metal weak moments that the real one lacks, so this one's may not be real."]}, "run_times": {"this_property": ["Our DFT code, r²SCAN single point with density of states (7 atoms, 9×9×9 k-mesh, 16×16×16 k-mesh for the density of states, spin-polarised): 2.0 min on 16 vCPUs (AMD EPYC)."]}}